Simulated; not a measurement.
{"formula": "Bi3As", "space_group": "R3m", "property": "relaxed structure and formation energy", "method": {"name": "r²SCAN+rVV10", "program": "dft", "known_error": "On layered crystals in our tests, it missed measured formation enthalpies by 0.08 eV per atom and volumes by 1.9% on average. Its competing phases and elements may have used any of our builds. Put on one zero, their energies agreed within 0.13 meV per atom in nine of ten, but about one magnetic run in fifty ended in another state."}, "notes": ["A learned potential took the relaxation's first steps, and DFT finished it. No distortion of lower symmetry was looked for, except any that an order of spins or orbitals brings, so the crystal may be unstable against one.", "The hull is built from a list of measured and predicted phases of these elements, in the same method. Most of those were relaxed by a learned potential and then loosely by DFT, which in a few left the potential's cell as it was.", "Without spin–orbit coupling, which lowers free atoms of Tl, Pb, Bi and Po, the cohesive energy is too high.", "The states at the Fermi level are averaged over about 0.1 eV.", "A label such as Bi1 counts that element's sites, in the structure's order.", "The formation energy is relative to rhombohedral Bi and grey As."], "caution": "Some of these results are doubtful; see the notes after them.", "structure": {"cell": {"a": 4.342, "c": 23.261}, "sites": [["Bi", "3a", 0, 0, 0], ["Bi", "3a", 0, 0, 0.2251], ["Bi", "3a", 0, 0, 0.4853], ["As", "3a", 0, 0, 0.7253]], "relaxed_in": "r²SCAN+rVV10", "before_relaxation": {"source": "a guess, made by putting other elements into another crystal's structure, and relaxing or resizing it with learned potentials", "space_group": "R3m", "cell": {"a": 4.277, "c": 25.257}, "sites": [["Bi", "3a", 0, 0, 0], ["Bi", "3a", 0, 0, 0.2148], ["Bi", "3a", 0, 0, 0.4794], ["As", "3a", 0, 0, 0.7231]]}}, "values": {"formation_energy_eV_per_atom": 0.015, "energy_above_hull_meV_per_atom": 38, "cohesive_energy_eV_per_atom": 2.66, "band_gap_eV": 0.0, "states_at_fermi_level_per_eV_per_atom": 0.09, "unenhanced_sommerfeld_coefficient_mJ_per_K2_per_mol_of_atoms": 0.22, "density_g_per_cm3": 9.21, "volume_Å3_per_atom": 31.64, "magnetic_order": "none", "formation_energy_with_spin_orbit_eV_per_atom": 0.038, "band_gap_with_spin_orbit_eV": 0.0, "states_at_fermi_level_with_spin_orbit_per_eV_per_atom": null, "dimensions_of_bonding": 2, "is_polar": true, "nearest_neighbours_Å": {"Bi–As": 2.85, "Bi–Bi": 3.03}, "neighbours": {"Bi1": "3 As at 2.85 Å and 3 Bi at 3.55 Å", "Bi2": "6 Bi (3 at 3.03 and 3 at 3.55 Å) [octahedron, uneven bonds, angles 75 to 96°]", "Bi3": "3 Bi at 3.03 Å and 3 As at 3.32 Å", "As": "6 Bi (3 at 2.85 and 3 at 3.32 Å)"}, "lowest_mixture_of_other_formulas": [{"formula": "BiAs", "space_group": "R3m", "share_of_atoms": 0.5, "formation_energy_eV_per_atom": -0.046, "structure_is_by_analogy": true}, {"formula": "Bi", "share_of_atoms": 0.5}], "energy_above_that_mixture_meV_per_atom": 38}, "notes_on_the_results": {"notes": ["The values with spin–orbit coupling rest on a further run, with no atom moved. All the others leave it out. In our tests on four compounds of Pb, formation energies lay 0.12 eV per atom below measured enthalpies on average without the coupling, and 0.03 below with it. The states vary steeply with energy near the Fermi level, so their average can be far from the density at that level itself.", "Through their 3 As, Bi1 and Bi3 each share edges with 3 Bi, and corners with 9 Bi (Bi–As–Bi 82 to 168°).", "The strongest bonds, judged by their lengths, form layers, and the shortest contact between those is Bi–Bi at 3.55 Å.", "Learned potentials relaxed some other structures of this formula and put them higher, and DFT didn't calculate them, so one may still be lower.", "No moments survive from a start with parallel spins.", "It has no gap, as the valence and conduction bands overlap, by at least 0.31 eV.", "With spin–orbit coupling it has no gap, as the valence and conduction bands overlap by at least 0.36 eV. Without it there is none, as they overlap by at least 0.31 eV. The two overlaps come from different k-points, so a change in them needn't all be the coupling's.", "No value is given for the states at the Fermi level with spin–orbit coupling, since the states vary too steeply with energy there for an average to describe them."]}, "run_times": {"relaxation_and_ground_state": ["The learned potential PET-MAD, first guess at the structure, which DFT may not use (4 atoms): 12 s on 4 vCPUs (AMD EPYC).", "r²SCAN+rVV10 single point, 3 runs (4 atoms): from 6 s (108 k-points, light settings) to 9 s (81 k-points, spin-polarised) on 4 vCPUs (AMD EPYC), summing to 23 s.", "r²SCAN+rVV10 relaxation, 3 runs (4 atoms): from 11 s (196 k-points, 2 steps) to 30 s (338 k-points, 7 steps) on 4 vCPUs (AMD EPYC), summing to 62 s.", "r²SCAN+rVV10 relaxation (4 atoms, 2,025 k-points, 6 steps): 27 s on 16 vCPUs (AMD EPYC).", "r²SCAN+rVV10 single point with band energies, 3 runs (4 atoms, 392 k-points): from 8 s (bands at 15 k-points) to 17 s (bands at 180 k-points) on 4 vCPUs (AMD EPYC), summing to 35 s.", "r²SCAN+rVV10 single point with band energies (4 atoms, 392 k-points, bands at 664 k-points): 18 s on 16 vCPUs (AMD EPYC).", "r²SCAN+rVV10 single point with density of states (4 atoms, 1,323 k-points): 5 s on 16 vCPUs (AMD EPYC).", "r²SCAN+rVV10+SOC single point with density of states (4 atoms, 1,323 k-points): 21 s on 16 vCPUs (AMD EPYC).", "r²SCAN+rVV10+SOC single point with band energies (4 atoms, 1,323 k-points, bands at 11 k-points): 21 s on 16 vCPUs (AMD EPYC).", "Together these used 33 vCPU-minutes."]}}